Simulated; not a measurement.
{"formula": "MnSiO3", "space_group": "P2_1/c", "property": "the elastic constants, and the bulk, shear and Young's moduli", "method": {"name": "small strains, starting from the crystal as relaxed in r²SCAN+rVV10", "program": "our DFT code", "run_in": "r²SCAN+rVV10", "as_run": ["Our DFT code strained the relaxed crystal, in r²SCAN+rVV10."], "by_quantity": ["bulk modulus: r²SCAN+rVV10, Hill's mean"], "in_general": "The cell is strained slightly along each independent direction, its atoms are relaxed, and the elastic constants are read from the stresses, in the ground state's own method and magnetic order. The moduli are Hill's means for a dense polycrystal at 0 K. They say how a perfect crystal gives at first, and nothing of when it yields or breaks. Our DFT code, VASP or ABINIT gives the forces and stresses, and our own scripts fit the constants to them. Outside our DFT code they also relax the atoms, and they correct VASP's stress for its cutoff."}, "notes": ["Our DFT code strained the relaxed crystal, in r²SCAN+rVV10."], "structure": {"cell": {"a": 9.57, "b": 9.176, "c": 5.277, "beta": 103.12}, "sites": [["Mn", "4e", 0.2469, 0.0107, 0.4756], ["Mn", "4e", 0.2491, 0.6487, 0.4819], ["Si", "4e", 0.0526, 0.1658, 0.8062], ["Si", "4e", 0.4551, 0.1624, 0.2416], ["O", "4e", 0.104, 0.2079, 0.1196], ["O", "4e", 0.1213, 0.6606, 0.7663], ["O", "4e", 0.1308, 0.0184, 0.7523], ["O", "4e", 0.3714, 0.6625, 0.1925], ["O", "4e", 0.3814, 0.0046, 0.2199], ["O", "4e", 0.3949, 0.2414, 0.4772]], "relaxed_in": "r²SCAN+rVV10", "starting_structure": "a measured one from the Crystallography Open Database"}, "values": {"bulk_modulus_in_GPa": 89, "shear_modulus_in_GPa": 49, "Young's_modulus_in_GPa": 123}, "notes_on_the_results": {"notes": ["Elastic constants in GPa (atoms relaxed under strains of about 1%, x along a and y in the plane of a and b): C₁₁ = 209, C₁₂ = 94.7, C₁₃ = 83.2, C₂₂ = 129, C₂₃ = 44.6, C₃₃ = 129, C₄₄ = 55.5, C₅₅ = 66.9, C₆₆ = 54.6, C₁₅ = −21.5, C₂₅ = −13.4, C₃₅ = −36.8, C₄₆ = −4.5.", "A polycrystal, by Hill's mean: bulk modulus 89.1 GPa, shear modulus 48.6 GPa, Young's modulus 123 GPa, Poisson's ratio 0.27."]}, "run_times": {"this_calculation": ["Our DFT code, r²SCAN+rVV10 relaxation in a fixed cell for the elastic constants, 9 runs (40 atoms, 54 k-points, spin-polarised): from 85 s (1 step) to 4.6 min (6 steps) on 16 vCPUs (AMD EPYC), summing to 25 min."]}}